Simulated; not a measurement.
{"formula": "Ba2Pd4GaAs3", "space_group": "P-4m2", "property": "plasma frequency and Fermi velocity", "method": {"name": "r²SCAN", "program": "The DFT code and BoltzTraP2 26.3.1", "known_error": "In our tests on 28 metals, its plasma frequencies missed the measured ones by 13% in the median and were mostly too high, most of all in the magnets Fe and FeSn, at 1.7 and 2.6 times the measured."}, "notes": ["BoltzTraP2 interpolated the bands from 654 irreducible k-points. The sums over the Fermi surface are at 300 K, without spin–orbit coupling. The plasma frequency is Drude's, unscreened. All electrons are taken to have one mean free path λ, which isn't calculated. Correlations that make electrons heavier are left out."], "values": {"plasma_frequency_eV": 3.88, "rms_fermi_velocity_1e5_m_per_s": 4.42, "resistivity_times_mean_free_path_1e-16_ohm_m2": 15.6, "lowest_plasma_frequency_eV": 2.27, "highest_plasma_frequency_eV": 4.47, "resistivity_times_mean_free_path_along_best_axis_1e-16_ohm_m2": 11.8, "resistivity_times_mean_free_path_along_worst_axis_1e-16_ohm_m2": 42.1}, "structure": {"cell": {"a": 4.517, "c": 10.326}, "sites": [["Ba", "2g", 0, 0.5, 0.2489], ["Pd", "1a", 0, 0, 0], ["Pd", "1b", 0.5, 0.5, 0], ["Pd", "2g", 0, 0.5, 0.621], ["Ga", "1c", 0.5, 0.5, 0.5], ["As", "1d", 0, 0, 0.5], ["As", "2g", 0, 0.5, 0.8768]], "relaxed_in": "r²SCAN", "starting_structure": "a calculated one from the Alexandria database"}, "ground_state": {"method": "r²SCAN", "program": "dft", "energy_above_hull_meV_per_atom": 74, "magnetic_order": "none"}, "notes_on_the_results": {"notes": ["The plasma frequency is 4.47 eV in the ab plane and 2.27 along c, with a root mean square of 3.88. On their own k-mesh, these sums have 0.62 states per eV and atom at the Fermi level.", "The resistivity times λ is 11.8 × 10⁻¹⁶ Ω m² in the ab plane and 42.1 along c, with a harmonic mean of 15.6."]}, "run_times": {"this_property": ["r²SCAN single point with band energies (10 atoms, 216 k-points, bands at 50 k-points): 36 s on 4 vCPUs (AMD EPYC).", "r²SCAN single point with band energies, 6 runs (10 atoms, 216 k-points): from 20 s (bands at 105 k-points) to 40 s (bands at 320 k-points) on 16 vCPUs (AMD EPYC), summing to 3.3 min.", "BoltzTraP2, band interpolation and Boltzmann transport, 4 runs (10 atoms, 6 bands): from 3 s (50 irreducible k-points) to 6 s (654 irreducible k-points) on 4 vCPUs (AMD EPYC), summing to 16 s.", "Together these used 56 vCPU-minutes."]}}